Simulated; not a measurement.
{"formula": "Sn", "space_group": "P6/mmm", "property": "plasma frequency and Fermi velocity", "method": {"name": "r²SCAN", "program": "The DFT code and BoltzTraP2 26.3.1", "known_error": "In our tests on 28 metals, its plasma frequencies missed the measured ones by 13% in the median and were mostly too high, most of all in the magnets Fe and FeSn, at 1.7 and 2.6 times the measured."}, "notes": ["BoltzTraP2 interpolated the bands from 528 irreducible k-points. The sums over the Fermi surface are at 300 K, without spin–orbit coupling. The plasma frequency is Drude's, unscreened. All electrons are taken to have one mean free path λ, which isn't calculated. Correlations that make electrons heavier are left out.", "The remaining notes are on the crystal's structure and ground state.", "r²SCAN puts grey tin, the reference for Sn, about 0.1 eV per atom too far below white tin, the metal (against the real difference in Mehl et al., arXiv:2010.07168). So a metal's formation energy can be about 0.1 eV too high for each Sn atom, as our fit to measured intermetallics also finds, with a wide scatter. That changes its energy above the hull only where elemental Sn is a competing phase."], "caution": "The crystal's structure or ground state is in some doubt; see the notes after the results.", "values": {"plasma_frequency_eV": 10.31, "rms_fermi_velocity_1e5_m_per_s": 15.5, "resistivity_times_mean_free_path_1e-16_ohm_m2": 7.33, "lowest_plasma_frequency_eV": 10.06, "highest_plasma_frequency_eV": 10.44, "resistivity_times_mean_free_path_along_best_axis_1e-16_ohm_m2": 7.24, "resistivity_times_mean_free_path_along_worst_axis_1e-16_ohm_m2": 7.52}, "structure": {"cell": {"a": 3.241, "c": 3.025}, "sites": [["Sn", "1a", 0, 0, 0]], "relaxed_in": "r²SCAN", "starting_structure": "a calculated one from the Open Quantum Materials Database"}, "ground_state": {"method": "r²SCAN", "program": "dft", "energy_above_hull_meV_per_atom": 136, "magnetic_order": "none"}, "notes_on_the_results": {"notes": ["The plasma frequency is 10.44 eV in the ab plane and 10.06 along c, with a root mean square of 10.31. On their own k-mesh, these sums have 0.47 states per eV and atom at the Fermi level.", "The resistivity times λ is 7.24 × 10⁻¹⁶ Ω m² in the ab plane and 7.52 along c, with a harmonic mean of 7.33.", "The remaining notes are on the crystal's structure and ground state.", "The crystal's relaxation began in space group Cmcm with 2 atoms in the primitive cell, and ended within 0.03 Å of the higher symmetry of space group P6/mmm.", "Another structure of this formula, a measured one (COD 9008568) in space group Fd-3m, lies 135 meV per atom below the crystal."]}, "run_times": {"this_property": ["r²SCAN single point with band energies, 3 runs (1 atom, 1,872 k-points): from 4 s (bands at 192 k-points) to 6 s (bands at 320 k-points) on 4 vCPUs (AMD EPYC), summing to 15 s.", "BoltzTraP2, band interpolation and Boltzmann transport, 2 runs (1 atom, 3 bands): 6 s (192 irreducible k-points) and 8 s (528 irreducible k-points) on 4 vCPUs (AMD EPYC).", "Together these used 1.9 vCPU-minutes."]}}